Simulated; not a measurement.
{"material": "amorphous SiO₂/largely crystalline HfO₂ with an oxide layer of Tb", "family": "dipole layers between amorphous silica and largely crystalline hafnia", "design": {"dopant": "Tb", "codopant": null, "share": 50}, "added_cations_1e14_per_cm2": {"Tb": 7.26}, "method": "Learned potentials made this structure. NEP89 quenched the two films, and PET-MAD relaxed them, and then, with every mass set to 25 u, melted the middle of the stack at 5000 K, held it at 3200 K for 4.5 ps, cooled it to 1400 K in 9 ps and then to 100 K, and relaxed it. r²SCAN in our DFT code at 500 eV (PAW, Γ point, dipole correction) then relaxed it for up to 12 steps, towards 0.12 eV/Å. Atoms tagged 0 stayed where the potentials put them, and those tagged 2 moved as one body. The undoped stacks' and crystalline oxides' values were calculated beforehand in our DFT code, with the same PAW files. A threshold shift is the vacuum step of a blank, which is the same stack with a layer of HfO₂, less this stack's. The learned potential is poor for open 4f shells, so it melted Y in place of Tb, and only the DFT relaxation tells the two apart. There Tb is trivalent, with its 4f electrons held in the core, so their levels are left out of the gap.", "check_against_measurements": "This method missed its check: for six elements, differences between mean shifts were 0.32 V off, where 0.25 was allowed and predicting no change gives 0.44. That supports a large change's direction, and not its size. The other quantities are unchecked. No measured shift was compared for Tb.", "limits": "There is no silicon channel, gate metal or fixed charge, and the layer was put at the interface by hand. The potentials have no explicit long-range electrostatics. PET-MAD's energies favour large dipoles more than r²SCAN's do, so it probably exaggerates differences between layers. The slab's free faces can set its gap. The melt's height is fixed by an assumed volume for each oxide, which the added thickness mostly repeats.", "note": "This is one small glass. Its step scatters from glass to glass by 0.6 to 1.2 V, depending on the layer, so only the mean of many is a prediction. A state's shares are as our DFT code divides it among the atoms, and another division would give other shares.", "caution": "Some of these results are doubtful; see the notes after them.", "zero_of_the_shifts": "The blank only adds HfO₂ to HfO₂, which should shift nothing, yet its vacuum step lies 0.26 ± 0.05 V from that of the stack with no layer, for an unknown cause. So the zero of these shifts is unsure by about that much, and those from the blank were mostly more negative than the measured ones.", "threshold_shift_of_all_cells_V": {"mean": -0.387, "standard_error": 0.08, "cells": 128, "mean_from_the_stack_with_no_layer": -0.123}, "r2SCAN": {"vacuum_step_hafnia_less_silica_eV": -1.046, "slab_gap_eV": 4.2, "highest_filled_state_shares": {"O": 0.96, "Si": 0.0, "Hf": 0.04, "Tb": 0.0}, "lowest_empty_state_shares": {"O": 0.51, "Si": 0.01, "Hf": 0.23, "Tb": 0.25}, "threshold_shift_V": -0.293, "largest_force_left_eV_per_angstrom": 0.114, "dopants": {"Tb": {"effective_coordination_number": 5.04, "oxygen_bond_angstrom": 2.274, "share_of_its_oxygens_on_Si": 0.38, "share_of_its_oxygens_on_Hf": 0.66}}, "Si_O_Si_bridges": 42, "oxygens_on_one_Si": 12, "O_O_bonds": 0}, "structure_from_the_learned_potentials": {"cell_angstrom": [10.5, 10.5, 30.0], "elements": "O Si O O O O Si O O O Si O O O Si O O Si O Si O Si O O O Si O Si Si O Si Si O O O O Si O O O O O Si O O O O O Si Si Si Si O O O O O O O O Si O O Si Si Si O O Si O Si O Hf O O O Hf Hf Hf O O O Hf Hf O O O Hf Hf O O Hf O O O O Hf O O Hf Hf Hf O O O O O O Hf O Hf O O O O O Hf O Hf Hf O Hf O Hf O O O O O O Hf O Hf O O O O O Hf Hf O O O O Tb Tb Tb O O Tb O O O Tb O Tb O O Tb O O Tb O O", "tags": "10101111011001011011101010001011110111000010000100101010010000010110110022222221112212211212111112211222112221112121212121212121221122121211121111111111111111111111", "positions_angstrom": [[6.886, 2.405, 13.982], [9.276, 6.598, 9.068], [1.314, 10.138, 10.573], [2.996, 5.014, 5.351], [7.464, 1.844, 11.453], [6.858, 6.74, 12.205], [0.04, 4.659, 12.914], [9.752, 0.072, 12.443], [1.563, 6.036, 7.082], [8.752, 6.214, 10.522], [0.078, 0.55, 11.096], [9.256, 2.443, 7.635], [2.486, 1.594, 9.075], [7.568, 9.822, 13.776], [8.118, 1.306, 7.524], [9.562, 9.747, 15.867], [4.964, 2.578, 12.414], [5.619, 5.34, 8.622], [3.489, 0.858, 11.337], [2.719, 0.294, 10.054], [9.443, 0.614, 9.963], [3.418, 9.474, 7.605], [2.699, 2.244, 13.472], [8.483, 7.932, 8.549], [4.364, 10.401, 14.214], [4.455, 5.193, 6.053], [5.246, 6.572, 5.691], [1.819, 4.564, 6.418], [8.414, 9.556, 12.441], [4.248, 5.209, 7.711], [3.23, 9.308, 14.652], [1.134, 3.413, 10.489], [10.224, 3.19, 13.551], [0.418, 4.602, 11.33], [0.328, 7.123, 9.014], [9.276, 5.661, 13.068], [0.619, 10.232, 15.87], [2.723, 3.424, 10.985], [0.644, 3.569, 8.922], [4.739, 2.2, 7.768], [10.146, 8.079, 6.64], [4.772, 8.794, 7.029], [8.48, 6.638, 12.048], [6.522, 4.073, 8.102], [7.016, 1.912, 6.49], [3.622, 9.763, 9.207], [6.17, 6.789, 8.149], [7.527, 9.846, 11.085], [5.922, 2.996, 7.011], [5.887, 7.631, 6.776], [7.869, 0.752, 10.34], [8.675, 8.676, 7.124], [0.348, 1.39, 15.665], [8.685, 10.321, 7.172], [0.643, 2.041, 11.21], [0.257, 4.085, 6.315], [2.465, 3.141, 6.939], [9.068, 8.098, 12.368], [2.119, 8.528, 7.458], [7.323, 1.287, 8.939], [10.026, 3.853, 7.768], [3.101, 0.407, 6.872], [5.366, 3.873, 5.751], [5.864, 5.496, 11.784], [0.922, 7.451, 7.521], [6.6, 2.763, 12.433], [6.91, 4.259, 11.995], [9.201, 5.213, 8.169], [3.389, 2.328, 12.007], [5.428, 5.426, 10.212], [3.167, 1.871, 7.62], [7.318, 8.254, 6.286], [9.729, 2.445, 23.12], [8.374, 9.449, 24.58], [3.124, 5.945, 24.59], [8.374, 5.944, 24.582], [9.742, 5.944, 23.113], [7.073, 4.192, 24.219], [9.742, 9.446, 23.111], [9.758, 5.9, 20.979], [3.324, 7.955, 13.819], [10.219, 9.376, 20.965], [1.827, 7.694, 24.22], [7.079, 7.695, 24.211], [2.379, 5.629, 17.522], [8.316, 0.709, 22.63], [5.924, 2.447, 24.648], [1.345, 3.136, 14.789], [8.475, 4.783, 19.781], [3.066, 4.187, 22.639], [1.946, 2.408, 17.536], [1.82, 0.697, 24.227], [0.125, 3.988, 16.21], [4.681, 9.437, 21.017], [3.202, 3.887, 15.439], [6.924, 5.991, 20.178], [3.3, 6.228, 19.327], [0.672, 2.445, 24.65], [5.595, 4.193, 22.835], [6.069, 7.962, 20.514], [1.272, 3.922, 20.766], [4.49, 5.945, 23.118], [0.346, 4.192, 22.837], [5.934, 5.95, 24.64], [7.403, 9.022, 19.679], [10.081, 2.611, 21.026], [3.078, 7.697, 22.636], [5.594, 0.699, 22.835], [4.478, 2.446, 23.127], [3.151, 4.106, 19.61], [3.76, 0.768, 20.538], [4.562, 6.033, 20.998], [5.935, 9.444, 24.641], [10.079, 7.458, 18.716], [5.605, 7.697, 22.823], [9.972, 0.82, 18.818], [7.073, 0.698, 24.219], [2.17, 7.851, 19.286], [4.489, 9.447, 23.119], [0.534, 7.535, 20.472], [3.116, 2.448, 24.608], [3.382, 3.735, 17.481], [8.317, 4.186, 22.631], [5.366, 4.259, 20.315], [0.683, 5.949, 24.644], [1.774, 5.899, 20.721], [3.123, 9.448, 24.592], [4.763, 2.474, 21.018], [0.346, 0.699, 22.836], [3.065, 0.709, 22.641], [6.394, 6.475, 17.54], [10.477, 4.126, 18.94], [1.821, 4.192, 24.226], [8.366, 2.447, 24.599], [3.867, 8.944, 16.138], [0.357, 7.696, 22.827], [5.028, 5.001, 18.4], [8.329, 7.697, 22.626], [0.459, 0.75, 20.54], [10.382, 2.437, 17.584], [8.473, 2.105, 16.986], [0.682, 9.442, 24.643], [4.612, 0.569, 18.763], [5.479, 6.502, 15.82], [3.17, 9.406, 18.124], [8.44, 1.125, 15.01], [6.47, 1.619, 17.97], [7.061, 3.329, 19.626], [1.204, 9.738, 17.262], [3.616, 5.961, 14.477], [1.694, 9.878, 14.698], [4.625, 5.412, 12.76], [1.36, 5.047, 13.835], [8.995, 9.226, 18.139], [8.248, 5.465, 17.886], [0.108, 5.76, 17.361], [5.013, 2.688, 16.902], [4.971, 7.603, 18.787], [6.083, 8.96, 15.303], [2.12, 10.338, 19.886], [2.046, 2.109, 20.739], [4.849, 1.915, 14.829], [6.496, 0.481, 16.059], [7.304, 8.182, 17.002]]}, "structure_after_r2SCAN": {"cell_angstrom": [10.5, 10.5, 30.0], "elements": "O Si O O O O Si O O O Si O O O Si O O Si O Si O Si O O O Si O Si Si O Si Si O O O O Si O O O O O Si O O O O O Si Si Si Si O O O O O O O O Si O O Si Si Si O O Si O Si O Hf O O O Hf Hf Hf O O O Hf Hf O O O Hf Hf O O Hf O O O O Hf O O Hf Hf Hf O O O O O O Hf O Hf O O O O O Hf O Hf Hf O Hf O Hf O O O O O O Hf O Hf O O O O O Hf Hf O O O O Tb Tb Tb O O Tb O O O Tb O Tb O O Tb O O Tb O O", "tags": "10101111011001011011101010001011110111000010000100101010010000010110110022222221112212211212111112211222112221112121212121212121221122121211121111111111111111111111", "positions_angstrom": [[6.966, 2.627, 13.895], [9.276, 6.598, 9.068], [1.345, 10.183, 10.595], [2.996, 5.014, 5.351], [7.626, 2.007, 11.406], [6.853, 6.874, 12.162], [0.083, 4.814, 12.883], [9.812, 0.178, 12.443], [1.563, 6.036, 7.082], [8.754, 6.267, 10.526], [0.129, 0.629, 11.09], [9.256, 2.443, 7.635], [2.486, 1.594, 9.075], [7.664, 10.033, 13.799], [8.118, 1.306, 7.524], [9.681, 10.065, 15.828], [5.074, 2.682, 12.234], [5.619, 5.34, 8.622], [3.506, 0.928, 11.342], [2.752, 0.316, 10.067], [9.501, 0.675, 9.944], [3.418, 9.474, 7.605], [2.837, 2.476, 13.438], [8.483, 7.932, 8.549], [4.451, 10.704, 14.214], [4.455, 5.193, 6.053], [5.246, 6.572, 5.691], [1.819, 4.564, 6.418], [8.466, 9.689, 12.464], [4.248, 5.209, 7.711], [3.333, 9.574, 14.589], [1.164, 3.482, 10.483], [10.296, 3.36, 13.57], [0.46, 4.692, 11.302], [0.328, 7.123, 9.014], [9.291, 5.781, 13.037], [0.747, 10.513, 15.836], [2.77, 3.491, 10.908], [0.644, 3.569, 8.922], [4.739, 2.2, 7.768], [10.146, 8.079, 6.64], [4.772, 8.794, 7.029], [8.474, 6.753, 12.03], [6.522, 4.073, 8.102], [7.016, 1.912, 6.49], [3.622, 9.763, 9.207], [6.17, 6.789, 8.149], [7.558, 9.976, 11.121], [5.922, 2.996, 7.011], [5.887, 7.631, 6.776], [7.936, 0.843, 10.341], [8.675, 8.676, 7.124], [0.527, 1.673, 15.652], [8.685, 10.321, 7.172], [0.683, 2.121, 11.229], [0.257, 4.085, 6.315], [2.465, 3.141, 6.939], [9.065, 8.208, 12.367], [2.119, 8.528, 7.458], [7.323, 1.287, 8.939], [10.026, 3.853, 7.768], [3.101, 0.407, 6.872], [5.366, 3.873, 5.751], [5.885, 5.607, 11.758], [0.922, 7.451, 7.521], [6.691, 2.912, 12.333], [6.986, 4.413, 11.906], [9.201, 5.213, 8.169], [3.477, 2.433, 11.95], [5.398, 5.474, 10.204], [3.167, 1.871, 7.62], [7.318, 8.254, 6.286], [9.864, 2.817, 23.074], [8.51, 9.821, 24.534], [3.259, 6.317, 24.544], [8.509, 6.316, 24.536], [9.877, 6.316, 23.067], [7.208, 4.564, 24.173], [9.877, 9.818, 23.065], [9.919, 6.238, 20.938], [3.46, 8.237, 13.731], [10.373, 9.736, 20.916], [1.962, 8.066, 24.174], [7.214, 8.067, 24.165], [2.548, 5.966, 17.446], [8.451, 1.081, 22.584], [6.06, 2.819, 24.602], [1.487, 3.401, 14.75], [8.626, 5.15, 19.731], [3.201, 4.559, 22.593], [2.101, 2.709, 17.53], [1.955, 1.069, 24.181], [0.3, 4.288, 16.176], [4.792, 9.807, 20.964], [3.325, 4.153, 15.41], [7.081, 6.377, 20.102], [3.443, 6.572, 19.276], [0.807, 2.817, 24.603], [5.73, 4.564, 22.789], [6.178, 8.334, 20.46], [1.4, 4.295, 20.736], [4.625, 6.317, 23.071], [0.481, 4.564, 22.791], [6.069, 6.322, 24.594], [7.487, 9.436, 19.635], [10.194, 2.994, 20.974], [3.214, 8.069, 22.59], [5.729, 1.071, 22.789], [4.613, 2.818, 23.08], [3.276, 4.458, 19.563], [3.874, 1.147, 20.488], [4.718, 6.403, 20.948], [6.07, 9.815, 24.595], [10.208, 7.785, 18.705], [5.74, 8.068, 22.777], [10.096, 1.169, 18.79], [7.208, 1.07, 24.173], [2.312, 8.202, 19.254], [4.624, 9.819, 23.073], [0.684, 7.889, 20.44], [3.251, 2.82, 24.562], [3.529, 4.049, 17.465], [8.452, 4.558, 22.585], [5.522, 4.615, 20.288], [0.818, 6.32, 24.598], [1.924, 6.256, 20.668], [3.258, 9.82, 24.545], [4.894, 2.844, 20.976], [0.481, 1.071, 22.79], [3.2, 1.081, 22.595], [6.552, 6.787, 17.515], [10.624, 4.477, 18.88], [1.956, 4.564, 24.18], [8.501, 2.819, 24.553], [3.94, 9.182, 16.079], [0.492, 8.068, 22.781], [5.165, 5.346, 18.373], [8.464, 8.069, 22.58], [0.582, 1.118, 20.511], [10.532, 2.763, 17.549], [8.638, 2.431, 16.914], [0.817, 9.814, 24.597], [4.734, 0.945, 18.72], [5.632, 6.81, 15.791], [3.324, 9.744, 18.092], [8.598, 1.436, 14.938], [6.644, 1.949, 17.959], [7.211, 3.701, 19.59], [1.327, 10.029, 17.23], [3.763, 6.26, 14.495], [1.781, 10.107, 14.642], [4.69, 5.485, 12.786], [1.413, 5.261, 13.761], [9.128, 9.562, 18.123], [8.396, 5.79, 17.829], [0.282, 6.103, 17.307], [5.185, 3.046, 16.888], [5.106, 7.951, 18.726], [6.182, 9.261, 15.316], [2.238, 10.724, 19.828], [2.158, 2.482, 20.728], [4.966, 2.228, 14.812], [6.62, 0.82, 16.029], [7.443, 8.5, 16.997]]}, "notes_on_the_results": {"known_limit": "Where our DFT code holds a lanthanide's 4f shell in the core, it uses pslibrary's PAW files with an added f projector. That projector was set by agreement with VASP, so a repeat in VASP isn't wholly independent. "}, "run_times": ["melt and quench of 2 cells with the learned potential PET-MAD, 64 runs (164 atoms): 2,140 to 5,360 s each on 4 vCPUs (AMD EPYC, Intel Xeon).", "r²SCAN relaxation in our DFT code, 128 runs (164 atoms): 125 to 1,209 s each on 16 vCPUs (AMD EPYC, Intel Xeon).", "HSE06 single point in our DFT code, 4 runs (164 atoms): 485 to 1,834 s each on 16 vCPUs (AMD EPYC, Intel Xeon)."]}